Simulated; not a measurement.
{"formula": "Rb3TcN3", "space_group": "P2_1/c", "property": "orbital make-up of the electronic states", "method": {"name": "r²SCAN, with Löwdin's projections of the states", "program": "our DFT code", "known_error": "In our tests on 61 crystals, our DFT code and VASP agreed within 0.05 eV on a centre and 1 point on a share nine times in ten, but another choice of orbitals often changes a share by 10 to 60% of itself, and typically moves a centre by 0.1 eV, or by 0.3 for an early metal's d and 0.7 for a metal's p."}, "notes": ["Our DFT code projects the states on free atoms' orbitals, made orthogonal by Löwdin's method, and our own script averages over energy, so counts and shares are approximate.", "A shell's centre is the mean energy of the middle 80% of its filled states, over all its element's atoms, and its marks are the means around their 10% and 90% points. Its count includes its share of the bonds, so a formally empty shell has one too.", "What a shell has below the lowest energy that is counted, as in the 2s bands of N, O and F, is left out, so its count can be short.", "Energies are from the valence-band top, and states are counted down to −12 eV, or −17 for Rb 4p. A shell may have gaps between its marks, so its centre is a mean and needn't be a level. Weight in a distant band can pull a mark far out, and the centre too.", "The shares of the highest filled and the lowest empty state are means over any states that are degenerate with them. Those within 0.3 eV can differ, since a flatter band nearby can outweigh that state.", "The rest of the states lies in shells that aren't named, such as most elements' outer s, or in no orbital, as between the atoms. Most metals' empty p shells aren't projected on, so their neighbours' counts and shares take in part of that weight.", "These states are calculated without spin–orbit coupling, which would split Rb 4p.", "The remaining notes are on the crystal's structure and ground state.", "The gap in r²SCAN is typically 20 to 30% too narrow, by our tests."], "structure": {"cell": {"a": 7.728, "b": 7.002, "c": 11.308, "beta": 95.41}, "sites": [["Rb", "4e", 0.0366, 0.094, 0.1561], ["Rb", "4e", 0.3652, 0.1806, 0.9306], ["Rb", "4e", 0.3631, 0.6798, 0.8065], ["Tc", "4e", 0.1469, 0.5679, 0.0606], ["N", "4e", 0.1007, 0.0637, 0.4077], ["N", "4e", 0.233, 0.6998, 0.5403], ["N", "4e", 0.2767, 0.0674, 0.6676]], "relaxed_in": "r²SCAN", "starting_structure": "a calculated one from the Alexandria database"}, "values": {"filled_shells": {"Rb 4p": {"electrons_per_atom": 6.0, "centre_eV": -12.12, "lower_mark_eV": -12.8, "upper_mark_eV": -11.6}, "Tc 4d": {"electrons_per_atom": 4.9, "centre_eV": -4.26, "lower_mark_eV": -5.2, "upper_mark_eV": -1.7}, "N 2p": {"electrons_per_atom": 4.2, "centre_eV": -2.74, "lower_mark_eV": -4.8, "upper_mark_eV": -1.1}}, "shares_within_0.3_eV_of_the_valence_band_top_percent": {"Tc 4d": 49, "N 2p": 32, "the rest": 19}, "shares_within_0.3_eV_of_the_conduction_band_bottom_percent": {"Tc 4d": 44, "N 2p": 40, "the rest": 16}, "shares_of_the_highest_filled_state_percent": {"Tc 4d": 49, "N 2p": 34, "the rest": 17}, "shares_of_the_lowest_empty_state_percent": {"Tc 4d": 42, "N 2p": 37, "the rest": 21}}, "ground_state": {"method": "r²SCAN", "program": "our DFT code", "energy_above_hull_meV_per_atom": 0, "magnetic_order": "none"}, "notes_on_the_results": {"notes": ["The highest energy at which Rb 4p holds most of the states is −11.50 eV, and the next band begins 6.15 eV above that."]}, "run_times": {"this_property": ["Our DFT code, r²SCAN single point with density of states (28 atoms, 48 k-points, 320-point k-mesh for the density of states): 45 s on 16 vCPUs (AMD EPYC)."]}}